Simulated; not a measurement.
{"formula": "K2HgSiS4", "space_group": "C2", "property": "refractive index and optical absorption", "method": {"name": "r²SCAN+rVV10 by independent particles, moved to HSE06's gap, without excitons, local fields, phonons or spin–orbit coupling", "program": "dft", "known_error": "In our tests on 54 crystals with direct gaps over 1.2 eV, it missed the refractive index measured below the gap by 3% on average, while Abbe numbers were about a quarter too high, and absorption near the edge was often only half the measured."}, "notes": ["If p, d or f levels of Hg form a band edge, spin–orbit coupling mixes them, which can brighten a weak or forbidden transition, though not one that parity forbids, and can shrink the spread between polarisations.", "The onsets share the error of HSE06's gap. In our tests on 150 semiconductors to which it gave 1 to 4 eV, HSE06 missed the measured gap by 0.3 eV on average, and was up to about 1 eV too narrow in ionic ones.", "Coordinates of k are in the reciprocal axes of the conventional cell.", "The remaining notes are on the crystal's structure and ground state.", "The gap in r²SCAN+rVV10 is typically 20 to 30% too narrow, by our tests."], "values": {"refractive_index_at_long_wavelengths": 2.12, "electronic_permittivity": 4.5, "refractive_index_at_589_nm": 2.21, "refractive_index_at_589_nm_by_polarisation": {"along b": 2.09, "at 18° from a": 2.16, "at 23° from c": 2.36}, "birefringence_at_long_wavelengths": 0.246, "birefringence_at_589_nm": 0.276, "abbe_number": 18, "onset_of_direct_absorption_at_1_per_μm_eV": 3.74, "onset_above_band_gap_eV": 0.51, "onset_of_direct_absorption_at_10_per_μm_eV": 4.09, "direct_absorption_at_589_nm_per_μm": 0, "efficiency_of_an_ideal_solar_cell_0.5_μm_thick_by_direct_absorption_percent": 0.4}, "structure": {"cell": {"a": 9.877, "b": 7.876, "c": 6.868, "beta": 131.14}, "sites": [["K", "2a", 0, 0, 0], ["K", "2b", 0, 0.8653, 0.5], ["Hg", "2a", 0, 0.5188, 0], ["Si", "2b", 0, 0.3525, 0.5], ["S", "4c", 0.1523, 0.5168, 0.4484], ["S", "4c", 0.1862, 0.2224, 0.8513]], "relaxed_in": "r²SCAN+rVV10", "starting_structure": "a calculated one from the Alexandria database"}, "ground_state": {"method": "r²SCAN+rVV10", "program": "dft", "energy_above_hull_meV_per_atom": 21, "magnetic_order": "none"}, "notes_on_the_results": {"notes": ["Every transition is moved up by 0.77 eV, which makes the least direct gap 3.68 eV, as in HSE06. The band gap in HSE06 is 3.22 eV, and without phonons nothing is absorbed between the two.", "The transition across r²SCAN+rVV10's least direct gap, at the zone-boundary point k = (1, 0, −0.5), is weak: its Kane energy 2|p|²/m is 0.03 eV, as a mean over polarisations. The first transition at that point whose mean Kane energy is 1 eV or more lies 1.75 eV higher.", "Some polarisation reaches 1 per μm at 3.71 eV, and at 3.82 eV all of them do, a spread of 0.11 eV. The first polarisation lies along b and the last nearly perpendicular to the bc plane, 90° apart.", "Up to 11 eV, the mean ε₂, smoothed by 0.1 eV, has peaks of 1.9 at 4.3 eV, 8.1 at 5.7 eV and 5.5 at 8.2 eV."]}, "run_times": {"this_property": ["HSE06 single point with band energies (8 atoms, 45 k-points, bands at 7 k-points): 18 s on 16 vCPUs (Intel Xeon).", "r²SCAN+rVV10 single point with independent-particle optics (8 atoms, 100 k-points, 71 bands, k·p interpolation between the k-points): 65 s on 4 vCPUs (Intel Xeon).", "r²SCAN+rVV10 single point with independent-particle optics (8 atoms, 100 k-points, 1 k-point for the optics, 17 empty bands): 39 s on 4 vCPUs (Intel Xeon).", "Together these used 12 vCPU-minutes."]}}